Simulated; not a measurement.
{"title": "Diffusion of Nb through RuTi, by Ru vacancies", "series": ["Guests in RuTi, on the Ru site", "Nb in intermetallic compounds, on a host atom's site"], "method": "Plane-wave PAW DFT in our DFT code, in a neutral periodic cell of the ideal crystal, of fixed size, at 0 K, with no zero-point energy or spin–orbit coupling. The learned potential PET-OMat-S 1.0 proposed starting structures, and gives none of the values. r²SCAN relaxed them with quicker settings: a 2×2×2 k-mesh, a smearing of 0.2 eV, coarser grids, larger cores for a host's late metals, and plane waves that fade out around 390 eV. r²SCAN's energies are single points at those structures, on a 5×5×5 mesh (interpolated from a coarser one) with that cutoff at 450 eV and a search for lower electronic and magnetic states, and are extrapolated from a smearing of 0.1 eV to none. PBEsol, RPBE and optB86b-vdW gave single points on the coarse mesh, with spin only where r²SCAN has moments and with those structures stretched to each one's own lattice, and take r²SCAN's correction for the mesh.", "search": "The potential found 7 forms and tried 32 paths between them. r²SCAN then made 8 relaxations, screened the saddles that could matter by single points, and made 4 climbing-image elastic bands, from bent starts. No saddle's vibrations were calculated. The search allows one vacancy, within 5.6 Å of the guest, and at most one host atom on a wrong site, so it leaves out clusters of vacancies. This is diffusion through the perfect lattice, while in a real film grain boundaries are often much faster.", "definitions": "The migration barrier is the highest saddle of the lowest path found on which the guest can travel without end, over the defect's lowest form. The pair has to travel as a whole, so the vacancy must also get round the guest, or leave it and come back. A binding energy is positive where the two attract. The activation energies are the highest saddle over the lone guest on its site, with and without the cost of making the vacancy, and hold at low temperature while few guests are paired. But where a vacancy costs less than the binding energy, most guests on these sites are paired in equilibrium, so the one with equilibrium vacancies counts from the pair, and equals the migration barrier. Clusters aren't allowed for. A guest that prefers another sort of site has to pay that difference too. A removed host atom goes to a reservoir at either of two limits. Each is where the host meets that pure element (hexagonal close-packed Ru; hexagonal close-packed Ti) or, if that comes first, where the other element's vacancies cost nothing. Each method has its own limits, which are named as in r²SCAN. These are outer bounds, which ignore antisites, the host's other compounds and any that the guest would form. A relaxation volume is by how much the defect would swell a free crystal, and directions are on the conventional cell's three axes.", "known_errors": "Against measurements, the main method's activation energies with equilibrium vacancies, taken at a pure element's chemical potential or midway between the two and not at these records' narrower limits, were 51% off on average (2.25 eV, and at worst 101% too high, for Mo in MoSi₂) for 10 cases in TiC, ZrC, NbC, NiAl, MoSi₂, TiSi₂, CoSi₂ and TiN, and 9 were too high. That misses our mark for the values. The other functionals erred alike. The cell's size and the search's limits explain a part. The rest, which wasn't tested, is probably that real samples are off stoichiometry, and diffuse by clusters of defects or along boundaries. So diffusion in a real film may be many decades faster. The barrier wasn't checked apart from the other terms. In tests, a final mesh 1.6 times as dense moved 9 barriers by 0.01 eV on average (0.4% of their size, and 0.03 eV at most), and 21 vacancies' formation energies by 0.03 eV on average (1.4% of their size, and 0.13 eV at most). Cells of twice the size moved 14 barriers by 0.09 eV on average (3.0% of their size, and 0.39 eV at most), and 12 vacancies' formation energies by 0.07 eV on average (2.3% of their size, and 0.29 eV at most). VASP in our DFT code's place moved 7 barriers by 0.01 eV on average (0.3% of their size, and 0.02 eV at most), and 4 vacancies' formation energies by 0.01 eV on average (0.3% of their size, and 0.02 eV at most). The search can miss a lower path or form. Of 53 routes that a test searched again, twice as hard and with other potentials, 4 ended with a saddle or a resting form over 0.1 eV lower, and 2 with one that much higher, by up to 23% of the barrier. Binding energies are less sure in proportion. The denser mesh moved 7 of them by 0.03 eV on average (9% of their size, and 0.06 eV at most), and the larger cells moved 10 by 0.04 eV (10%, and 0.14 eV at most).", "doubts": ["Some of these results are doubtful; see the notes after them."], "host": {"name": "RuTi", "structure": "CsCl type", "space_group": "Pm-3m (221)", "r²SCAN lattice constants, Å": [3.066, 3.066, 3.066], "r²SCAN bulk modulus, GPa": 229, "supercell": "108 sites, at least 13.01 Å from their images", "formation energy, eV per atom": {"r²SCAN": -0.85, "PBEsol": -0.75, "RPBE": -0.74, "optB86b-vdW": -0.76}, "r²SCAN mean Bader charges, e": {"Ru": -1.45, "Ti": 1.45}, "r²SCAN chemical potentials, in eV from the pure elements'": {"Ru-rich": {"Ru": 0.0, "Ti": -1.7}, "Ti-rich": {"Ru": -1.7, "Ti": 0.0}}}, "values": {"migration barrier, eV": {"r²SCAN": 4.06, "PBEsol": 4.08, "RPBE": 3.79, "optB86b-vdW": 4.0}, "vacancy's formation energy, eV": {"against pure Ru": {"r²SCAN": 2.89, "PBEsol": 2.72, "RPBE": 2.51, "optB86b-vdW": 2.67}, "Ru-rich": {"r²SCAN": 2.89, "PBEsol": 2.72, "RPBE": 2.51, "optB86b-vdW": 2.67}, "Ti-rich": {"r²SCAN": 1.19, "PBEsol": 1.21, "RPBE": 1.03, "optB86b-vdW": 1.14}}, "activation energy with equilibrium vacancies, eV": {"Ru-rich": {"r²SCAN": 7.05, "PBEsol": 6.88, "RPBE": 6.4, "optB86b-vdW": 6.76}, "Ti-rich": {"r²SCAN": 5.35, "PBEsol": 5.37, "RPBE": 4.92, "optB86b-vdW": 5.23}}, "binding energy of the lowest pair, eV": {"r²SCAN": -0.1, "PBEsol": -0.09, "RPBE": -0.1, "optB86b-vdW": -0.09}, "activation energy at a fixed concentration of vacancies, eV": {"r²SCAN": 4.16, "PBEsol": 4.16, "RPBE": 3.89, "optB86b-vdW": 4.09}, "r²SCAN binding energy of a pair 5.31 Å apart, eV": -0.1, "the path's highest hop that moves the guest": {"in which": "an atom of Ti moves 2.54 Å and the guest moves 2.53 Å", "its top over the lowest pair, eV": {"r²SCAN": 2.35, "PBEsol": 2.53, "RPBE": 2.3, "optB86b-vdW": 2.54}}, "directions": "That barrier is for travel in all three dimensions.", "agreement": "r²SCAN, PBEsol, RPBE and optB86b-vdW put the migration barrier from 3.79 to 4.08 eV, a spread of 7% of r²SCAN's value."}, "rates": {"about": "Each is log₁₀ of a rate in s⁻¹, as ν exp(−E/kT) with that functional's energy. ν is 4.4 THz, the frequency in a sine-shaped well of the limiting hop's r²SCAN height, length and mass. That leaves out the entropy and the number of equivalent hops, which can add two or more decades, and an error of 0.1 eV is 0.75 decades at 400 °C.", "one pair's passages over the highest saddle": {"100 °C": {"r²SCAN": -42.2, "PBEsol": -42.4, "RPBE": -38.6, "optB86b-vdW": -41.3}, "400 °C": {"r²SCAN": -17.7, "PBEsol": -17.9, "RPBE": -15.7, "optB86b-vdW": -17.3}, "800 °C": {"r²SCAN": -6.4, "PBEsol": -6.5, "RPBE": -5.2, "optB86b-vdW": -6.1}}}, "the lowest form, in r²SCAN": {"form": "The guest is on a site of Ru, 0.01 Å from its centre. Empty site: Ru (5.3 Å from the guest).", "guest's nearest atoms' distances, Å": {"Ti": [2.66, 2.66, 2.66, 2.67, 2.67, 2.67, 2.68, 2.72], "Ru": [3.1, 3.1, 3.1, 3.11, 3.11, 3.11]}, "guest's Bader charge, e": -0.28, "guest's Bader volume, Å³": 17.4, "guest's moment, μB": 0.0, "relaxation volume, Å³": 0.7, "atoms around the guest (x y z from it, Å)": "Ti -1.53 1.53 -1.54; Ti -1.53 -1.54 1.53; Ti 1.54 1.53 1.53; Ti -1.53 -1.55 -1.55; Ti 1.55 1.53 -1.55; Ti 1.54 -1.54 -1.54; Ti 1.55 -1.55 1.54; Ti -1.57 1.57 1.57; Ru -3.10 0.00 0.00; Ru 0.00 3.10 0.00; Ru 0.00 0.00 3.10; Ru 0.01 -0.01 -3.11; Ru 0.01 -3.11 -0.01; Ru 3.11 -0.01 -0.01"}, "the highest saddle, in r²SCAN": {"on a hop in which": "an atom of Ru moves 3.1 Å", "that atom's nearest atoms' distances, Å": {"Ti": [2.33, 2.33, 2.38, 2.38]}, "guest's nearest atoms' distances, Å": {"Ti": [2.66, 2.66, 2.68, 2.68, 2.68, 2.68, 2.72, 2.72], "Ru": [3.04, 3.14, 3.14, 3.14, 3.14, 3.24]}, "guest's Bader charge, e": -0.33, "guest's Bader volume, Å³": 18.2, "guest's moment, μB": 0.0, "relaxation volume, Å³": 6.2, "atoms around the guest (x y z from it, Å)": "Ti -1.56 1.52 1.53; Ti -1.56 -1.52 1.53; Ti 1.50 1.75 1.36; Ti 1.50 -1.75 1.36; Ti 1.48 -1.55 -1.62; Ti 1.48 1.55 -1.62; Ti -1.60 -1.54 -1.58; Ti -1.60 1.54 -1.58; Ru 3.04 0.00 -0.05; Ru -0.07 -3.14 -0.07; Ru -0.07 3.14 -0.07; Ru -0.08 0.00 -3.14; Ru -3.14 0.00 -0.04; Ru 1.48 0.00 2.89"}, "path": {"about": "Energies here are r²SCAN's with the quicker settings, over form A, which is the lowest with the final ones. These hops can be repeated without end, and each round advances the guest by 2.17 Å along [0 1 -1] on average.", "forms": {"A": {"energy, eV": 0.0, "form": "The guest is on a site of Ru, 0.01 Å from its centre. Empty site: Ru (5.3 Å from the guest)."}, "B": {"energy, eV": 0.01, "form": "The guest is on a site of Ru, 0.02 Å from its centre. Empty site: Ru (4.3 Å from the guest)."}, "C": {"energy, eV": 0.37, "form": "The guest is on a site of Ru, 0.01 Å from its centre. Empty site: Ru (3.1 Å from the guest)."}, "D": {"energy, eV": 0.6, "form": "The guest is on a site of Ti, 0.11 Å from its centre. Empty or shared site: Ru (2.5 Å from the guest). An atom of Ti (2.6 Å from the guest) stands on a site of Ru."}}, "hops": [{"from": "B", "to": "C", "in which": "an atom of Ru moves 3.1 Å", "top, eV": 3.97}, {"from": "C", "to": "B", "in which": "an atom of Ru moves 3.1 Å", "top, eV": 3.97}, {"from": "B", "to": "D", "in which": "an atom of Ti moves 2.54 Å and the guest moves 2.53 Å", "top, eV": 2.41}, {"from": "D", "to": "D", "in which": "an atom of Ti moves 2.57 Å and an atom of Ti moves 2.57 Å", "top, eV": 2.62}, {"from": "D", "to": "B", "in which": "an atom of Ti moves 2.54 Å and the guest moves 2.53 Å", "top, eV": 2.41}]}, "notes_on_the_results": {"doubts": ["The final run for another saddle fell 0.19 eV into another electronic or magnetic state, and the atoms weren't relaxed again.", "A host atom's hop limits the path, and atoms can take wrong sites well under its top. Cycles with two host atoms on wrong sites weren't tried, so the barrier is an upper bound."]}, "run_times": ["r²SCAN relaxation of the perfect supercell, in our DFT code (108 atoms): 68 s on 16 vCPUs (AMD EPYC).", "r²SCAN single points at the full cutoff, on the fine mesh with a search for lower electronic states, and on the coarse mesh, in our DFT code, 2 runs (107 to 108 atoms): 961 to 1,206 s each on 16 vCPUs (AMD EPYC).", "single points in PBEsol, RPBE, optB86b-vdW, in our DFT code, 2 runs (107 to 108 atoms): 183 to 217 s each on 8 vCPUs (AMD EPYC).", "relaxations of a reference crystal or molecule in each functional, in our DFT code, 8 runs (1 to 2 atoms): 4 to 13 s each on 8 vCPUs (AMD EPYC).", "a search for forms and paths with the learned potential PET-OMat-S 1.0, which only proposes structures (107 atoms): 223 s on 8 vCPUs (Intel Xeon).", "a stretch of the search for the lowest path, which is many r²SCAN relaxations and elastic bands, in our DFT code (107 atoms): 117 s on one H100.", "r²SCAN single points at the full cutoff, on the fine mesh with a search for lower electronic states, and on the coarse mesh, in our DFT code, 5 runs (107 to 108 atoms): 41 to 48 s each on one H100.", "single points in PBEsol, RPBE, optB86b-vdW, in our DFT code, 2 runs (107 to 108 atoms): 13 to 56 s each on one H100.", "a search for single sites' forms with the learned potential PET-OMat-S 1.0, which only proposes structures, 2 runs (107 to 108 atoms): 38 to 382 s each on 4 vCPUs (AMD EPYC, Intel Xeon).", "r²SCAN relaxations of one site, in our DFT code, 2 runs (107 to 108 atoms): 60 to 249 s each on 8 vCPUs (AMD EPYC, AMD EPYC 9755)."]}